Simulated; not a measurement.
{"formula": "Mg5Sn2", "space_group": "Ibam", "property": "electric field gradients and quadrupole couplings", "method": {"name": "r²SCAN", "program": "dft", "known_error": "In our tests on 74 crystals, 83 quadrupole couplings of various elements lay typically 10% from the measured ones, and within 25% four times in five, though small ones can be far off."}, "notes": ["The gradients are for atoms at rest. Vzz is the tensor's principal value of largest size. A coupling is the size of eQVzz/h, for the isotope's tabulated quadrupole moment Q (Stone, IAEA, INDC(NDS)-0833, 2021). A site's number counts its element's sites in the structure's order.", "Spin–orbit coupling is left out, which can move the gradients at and beside Sn. In our tests it moved some heavy elements' by next to nothing, and Bi's in Bi₂Se₃ by over half."], "caution": "Some of these results are doubtful; see the notes after them.", "values": {"sites": {"Mg1": {"Vzz_1e21_V_per_m2": -0.36, "asymmetry": 0.98, "isotope": "25Mg", "quadrupole_coupling_size_MHz": 1.74, "highest_NQR_line_MHz": 0.462}, "Mg2": {"Vzz_1e21_V_per_m2": -0.55, "asymmetry": 0.89, "Vzz_axis": "at 40° to its shortest bond (to Sn)", "isotope": "25Mg", "quadrupole_coupling_size_MHz": 2.63, "highest_NQR_line_MHz": 0.709}, "Mg3": {"Vzz_1e21_V_per_m2": -0.76, "asymmetry": 0.33, "Vzz_axis": "at 18° to its shortest bond (to Sn)", "isotope": "25Mg", "quadrupole_coupling_size_MHz": 3.68, "highest_NQR_line_MHz": 1.08}, "Sn": {"Vzz_1e21_V_per_m2": -4.21, "asymmetry": 0.7}}}, "structure": {"cell": {"a": 7.305, "b": 14.08, "c": 6.277}, "sites": [["Mg", "4a", 0, 0, 0.25], ["Mg", "8g", 0, 0.229, 0.25], ["Mg", "8j", 0.1716, 0.4091, 0], ["Sn", "8j", 0.227, 0.6227, 0]], "relaxed_in": "r²SCAN", "starting_structure": "a calculated one, made by putting other elements into a structure from the Materials Project or the Crystallography Open Database and relaxing it with the learned potential PET-OMat"}, "ground_state": {"method": "r²SCAN", "program": "dft", "energy_above_hull_meV_per_atom": 85, "magnetic_order": "none"}, "notes_on_the_results": {"notes": ["At Sn, a coarser mesh of k-points may change the gradient by up to a quarter, or by 0.04 × 10²¹ V/m² where it is small.", "Where the asymmetry is near 1, Vzz's sign and axis say little."]}, "run_times": {"this_property": ["r²SCAN single point with electric field gradients, 2 runs (14 atoms): 8 s (300 k-points) and 12 s (600 k-points) on 16 vCPUs (AMD EPYC)."]}}